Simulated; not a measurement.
{"formula": "Co4Ir5", "space_group": "I4/mmm", "property": "Bader charges", "method": {"name": "r²SCAN, with Bader's analysis of the density", "program": "our DFT code", "known_error": "In our tests on over 100 crystals, our DFT code's and VASP's mean charges of an element differed by 0.01 e in the median, and by about 0.3 e at most, in perchlorates, where our DFT code's match a calculation with all the electrons."}, "notes": ["Sites are numbered by element in the order of the structure's list, and are given only where an element's atoms differ by 0.05 e or more.", "A Bader charge is not an oxidation state: in a salt it's usually smaller, and in an alloy it also counts how the atoms share the space.", "Our own script averages the atoms' charges, and gives any maximum of the density on a bond between two like atoms of a non-metal or metalloid to those atoms.", "Electrons between the atoms, as in an electride, count as an atom's unless the density has a maximum there.", "The values leave out spin–orbit coupling.", "The remaining notes are on the crystal's structure and ground state.", "r²SCAN puts the magnetic metals Cr, Fe and Co too low in energy beside many of their compounds, so one that has been made can seem unstable, most of all where that element is among its competing phases.", "r²SCAN can give a metal moments that are too large, or that the real one lacks, and can choose the wrong order."], "caution": "The crystal's structure or ground state is in some doubt; see the notes after the results.", "values": {"mean_charges_e": {"Co": 0.38, "Ir": -0.3}, "charges_of_unlike_sites_e": {"Ir1": -0.23, "Ir2": -0.32}, "mean_basin_volumes_Å3": {"Co": 10.3, "Ir": 15.1}}, "structure": {"cell": {"a": 7.874, "c": 3.767}, "sites": [["Co", "8i", 0.3354, 0, 0], ["Ir", "2a", 0, 0, 0], ["Ir", "8h", 0.3317, 0.3317, 0]], "relaxed_in": "r²SCAN", "starting_structure": "a calculated one from the Alexandria database"}, "ground_state": {"method": "r²SCAN", "program": "our DFT code", "energy_above_hull_meV_per_atom": 86, "magnetic_order": "antiferromagnetic"}, "notes_on_the_results": {"notes": ["The remaining notes are on the crystal's structure and ground state.", "In its magnetic order, a distortion strains the crystal by up to 0.5% and shifts atoms by up to 0.04 Å, which is averaged out in the structure that is given."]}, "run_times": {"this_property": ["Our DFT code, r²SCAN single point with Bader charges (18 atoms, 648 k-points, spin-polarised): 98 s on 16 vCPUs (AMD EPYC)."]}}